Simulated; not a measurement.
{"formula": "Bi2CuSbO6", "space_group": "P2_1/c", "property": "band gap under pressure", "method": {"name": "r²SCAN, from cells of slightly less and more volume with the shape and atoms relaxed, at 0 K", "program": "dft", "known_error": "In our tests of r²SCAN on nine mostly stiff crystals without moments, the gap's dE/d ln V was on average 1.0 eV from the measured one and its dE/dP 7 meV per GPa, though a soft crystal's error per GPa can be many times that."}, "notes": ["The slopes leave out spin–orbit coupling, which can change them.", "The remaining notes are on the crystal's structure and ground state.", "r²SCAN binds monovalent Cu in oxides too weakly against divalent Cu and the metal, by about 0.1 eV for each Cu atom in our test against measurement. So it makes Cu₂O unstable against CuO and Cu, though the real one is stable.", "r²SCAN puts Cu's and Ag's filled d levels too high, so such a compound's gap is typically 0.8 to 1.5 eV too narrow, and can close.", "With spin–orbit coupling a gap in r²SCAN is usually too narrow, so it needn't be nearer the real one than the gap without."], "caution": "Some of these results are doubtful; see the notes after them.", "structure": {"cell": {"a": 5.828, "b": 6.482, "c": 9.003, "beta": 126.53}, "sites": [["Bi", "4e", 0.257, 0.0576, 0.756], ["Cu", "2a", 0, 0, 0], ["Sb", "2d", 0.5, 0, 0.5], ["O", "4e", 0.1549, 0.1194, 0.4582], ["O", "4e", 0.3316, 0.7179, 0.4405], ["O", "4e", 0.362, 0.0478, 0.2347]], "relaxed_in": "r²SCAN", "starting_structure": "a calculated one from the Alexandria database"}, "values": {"gap_slope_with_pressure_meV_per_GPa": null, "gap_slope_with_log_volume_eV": null, "least_direct_gap_slope_with_log_volume_eV": null, "hydrostatic_bulk_modulus_GPa": 59.1}, "ground_state": {"method": "r²SCAN", "program": "dft", "energy_above_hull_meV_per_atom": 99, "band_gap_eV": 1.81, "band_gap_with_spin_orbit_eV": 1.44, "magnetic_order": "none"}, "notes_on_the_results": {"notes": ["With 2% less and more volume (steps of 0.02 in ln V), and the shape and atoms relaxed, the pressure changes by +1.37 and −0.99 GPa, which is a bulk modulus of 59.1 GPa. Each 1% of volume changes a by 0.76%, b by 0.36% and c by 0.20%, and the angles too.", "The r²SCAN gap changes by −41 meV when squeezed and by +53 meV when stretched. Those make no single slope. The squeezed side alone gives a dE/d ln V of 2.03 eV and the stretched side 2.63, and neither counts as a result.", "The least direct gap changes by −48 meV when squeezed and by +61 meV when stretched. Those make no single slope. The squeezed side alone gives a dE/d ln V of 2.39 eV and the stretched side 3.05, and neither counts as a result."]}, "run_times": {"this_property": ["r²SCAN relaxation in a fixed cell, 9 runs (20 atoms, 150 k-points): from 7 s (1 step) to 64 s (6 steps) on 16 vCPUs, summing to 4.6 min.", "r²SCAN single point with band energies, 3 runs (20 atoms, 36 k-points, bands at 63 k-points): 12 to 35 s each on 16 vCPUs (Intel Xeon), summing to 60 s.", "Together these used 89 vCPU-minutes."]}}